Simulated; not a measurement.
{"formula": "ZnGa2SiAs4", "space_group": "I-42m", "property": "surface energy and band edges", "of": {"face": "(0 0 1)", "termination": "half a plane of Ga, with 2 As at 1.43 Å beneath it as cut"}, "method": {"name": "r²SCAN on a slab, with HSE06 for the band edges that are marked so", "program": "dft", "known_error": "In our tests on ten faces, ionisation energies were on average 0.4 eV off in HSE06 and 0.8 in r²SCAN, and up to 1.1 and 1.7 too low (MgO), and seven faces' affinities 0.3 and 0.4 eV off on average, and up to 0.9 and 1.2; the surface energy is untested."}, "notes": ["The band edges are the crystal's own, and leave out the face's states in the gap.", "The cut leaves half of one plane on each side, and a face that ends in a whole plane can have very different values.", "The cut breaks 12.6 Ga–As (2.45 Å) bonds per nm², for the two new faces together.", "The slab is bare and stoichiometric. A learned potential (PET-OMat) chose its cut and starting positions, from which r²SCAN relaxed it, with its middle held. A reconstruction may have been missed.", "The remaining notes are on the crystal's structure and ground state.", "The gap in r²SCAN is typically 20 to 30% too narrow, by our tests."], "caution": "Some of these results are doubtful; see the notes after them.", "values": {"surface_energy_J_per_m2": 0.97, "ionisation_energy_eV": 4.8, "electron_affinity_eV": 3.51, "ionisation_energy_hse06_eV": 4.97, "electron_affinity_hse06_eV": 3.28, "gap_at_face_eV": 1.11, "empty_surface_states_below_conduction_bottom_eV": 0.17, "tensile_surface_stress_averaged_over_directions_N_per_m": 0.1, "outer_atoms_move_out_from_slab_middle_A": {"Ga": -1.18}}, "structure": {"cell": {"a": 5.637, "c": 11.126}, "sites": [["Zn", "2a", 0, 0, 0], ["Ga", "4d", 0, 0.5, 0.25], ["Si", "2b", 0, 0, 0.5], ["As", "8i", 0.2435, 0.2435, 0.3781]], "relaxed_in": "r²SCAN", "starting_structure": "a calculated one from the Alexandria database", "slab": {"atoms": 32, "thickness_A": 22.3, "surface_cell": {"a": 5.64, "b": 5.64, "gamma": 90.0}}}, "ground_state": {"method": "r²SCAN", "program": "dft", "energy_above_hull_meV_per_atom": 1, "magnetic_order": "none"}, "notes_on_the_results": {"notes": ["Relaxing moves Ga atoms by up to 1.2 Å, so the values are of a face that has rearranged, and may no longer end as it was cut."]}, "run_times": {"this_property": ["The learned potential PET-OMat, first guess at the structure, which DFT may not use (8 atoms): 8 s on 4 vCPUs (AMD EPYC).", "The learned potential PET-OMat, screening and relaxations of candidate slabs, 3 runs (at most 128 atoms): from 57 s (1 face) to 4.1 min (13 faces) on 16 vCPUs (AMD EPYC), summing to 6.1 min.", "r²SCAN single point, 14 runs: from 21 s (16 atoms, 105 k-points) to 5.1 min (64 atoms, 48 k-points, cell with vacuum) on 16 vCPUs (AMD EPYC), summing to 20 min.", "r²SCAN single point, 10 runs: from 9 s (8 atoms, 63 k-points) to 43 s (48 atoms, 3 k-points, cell with vacuum) on 4 vCPUs (AMD EPYC), summing to 3.9 min.", "r²SCAN relaxation in a fixed cell, 8 runs (cell with vacuum): from 9 s (32 atoms, 9 k-points, 2 steps) to 2.4 min (64 atoms, 12 k-points, 7 steps) on 16 vCPUs (AMD EPYC), summing to 7.2 min.", "r²SCAN single point with band energies, 4 runs (cell with vacuum): from 36 s (32 atoms, 16 k-points, bands at 28 k-points) to 2.6 min (64 atoms, 15 k-points, bands at 17 k-points) on 16 vCPUs (AMD EPYC), summing to 6.0 min.", "r²SCAN single point with band energies, 2 runs (8 atoms, bands at 1 k-point): 8 s (75 k-points) and 9 s (5×5×5 k-mesh) on 4 vCPUs (AMD EPYC).", "HSE06 single point with band energies (8 atoms, 5×5×5 k-mesh, bands at 3 k-points): 36 s on 16 vCPUs (AMD EPYC).", "HSE06 single point, 4 runs (cell with vacuum): from 4.6 min (24 atoms, 9 k-points) to 43 min (48 atoms, 6 k-points) on 16 vCPUs (AMD EPYC), summing to 98 min.", "Together these used 37 vCPU-hours.", "These runs were for 5 cuts of its faces together."]}}